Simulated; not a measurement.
{"formula": "YVO4", "space_group": "I4_1/amd", "property": "core-level binding energy in X-ray photoemission", "of": {"line": "Y 3d5/2"}, "method": {"name": "HSE06 without the valence electrons' spin–orbit coupling, with a core electron taken out of one atom in a supercell of 48 atoms, and the valence electrons relaxed (ΔSCF)", "program": "dft", "known_error": "In our tests without moments, this calculation in HSE06 put 15 measured lines of elements past Ti too low by 0.4 to 2.8 eV, so only differences between one element's crystals should be set against measurements."}, "notes": ["The hole leaves the supercell charged. The DFT code adds 0.61 eV for its periodic images, with the electrons' permittivity of 3.7 to 4.5 that it gives in r²SCAN.", "Counted from the valence band's top, an energy tells as much of that top as of the atom's charge, and a spectrum that is counted from the Fermi level would lie higher.", "The energies are the calculation's own, with no measured line to set their scale. In the supercell, the DFT code's search for a lower state of the electrons was off. Satellites, vibrations and surfaces are left out.", "The remaining notes are on the crystal's structure and ground state.", "In our tests on thirteen oxides of pentavalent V, the gap in r²SCAN was from 13% narrower than the measured one to 30% wider, and more often wider."], "caution": "The crystal's structure or ground state is in some doubt; see the notes after the results.", "values": {"binding_energy_from_the_valence_band_top_eV": 153.27, "counted_from": "the valence band's top"}, "structure": {"origin_choice": 2, "cell": {"a": 7.129, "c": 6.284}, "sites": [["Y", "4a", 0, 0.75, 0.125], ["V", "4b", 0, 0.25, 0.375], ["O", "16h", 0, 0.066, 0.2014]], "relaxed_in": "r²SCAN", "starting_structure": "a measured one from the Crystallography Open Database"}, "ground_state": {"method": "r²SCAN", "program": "dft", "energy_above_hull_meV_per_atom": 0, "magnetic_order": "none"}, "notes_on_the_results": {"notes": ["The same calculation in plain r²SCAN gives 155.28 eV. Part of that difference is the core's own, and alike in all of the element's crystals.", "The remaining notes are on the crystal's structure and ground state.", "Only estimates put some other structures of this formula higher, so one may still be lower. They rest on stored DFT results in the DFT code's r²SCAN and the DFT code's r²SCAN+rVV10, shifted by a fit to the scale of the DFT code's r²SCAN. Only the shift depends on structures that a learned potential relaxed."]}, "run_times": {"this_property": ["HSE06 single point (12 atoms, 32 k-points): 9 s on 16 vCPUs (AMD EPYC).", "r²SCAN DFPT permittivity and Born charges with their ground state (12 atoms, 4×4×4 k-mesh, 4×4×4 k-mesh for the density and further k-points of its own for the field's response): 7 s on 4 vCPUs (AMD EPYC).", "pydefect, image-charge correction: 2 s on 4 vCPUs (AMD EPYC).", "HSE06 ΔSCF core-level binding energy from a ground state and a spin-polarised core-hole run (48 atoms, 2×2×2 k-mesh): 6.5 min on 16 vCPUs (AMD EPYC).", "r²SCAN single point (12 atoms, 32 k-points): 4 s on 4 vCPUs (AMD EPYC).", "r²SCAN ΔSCF core-level binding energy from a ground state and a spin-polarised core-hole run (48 atoms, 2×2×2 k-mesh): 26 s on 16 vCPUs (AMD EPYC).", "Together these used 1.9 vCPU-hours."]}}